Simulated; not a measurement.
{"material": "LuCuAs2", "space_group": "P4/nmm (129)", "method": "Plane-wave PAW DFT in our DFT code, on a perfect, fully ordered crystal, which may really be disordered, or stable only at another pressure or temperature. The main method, r²SCAN, relaxed it at 0 K within its space group, and searched its primitive cell for a lower electronic or magnetic state. Its Fermi surface is in r²SCAN, PBEsol, LAK (the meta-GGA of Lebeda, Aschebrock and Kümmel), HSE06 and r²SCAN with spin–orbit coupling, all from that structure and any moments, with no further search. Spin–orbit coupling is left out unless it's named. The interpolated bands were cut into sheets at a row of energies, for a thermal mean at 295 K, and Chambers's formula was summed over the electrons' semiclassical orbits on them, without magnetic breakdown. Except in any section on phonons, the scattering isn't calculated. Every state is assumed to have either the same mean free path λ or the same relaxation time, whose size then cancels from the weak-field Hall coefficient. In r²SCAN with spin–orbit coupling the sheets are the program's coarser ones, since the run with the usual ones failed. The Hall tensors for assumed scattering in r²SCAN, PBEsol, LAK, HSE06 and r²SCAN with spin–orbit coupling, at 295 and 0 K, and any bands' parts of them, come instead from further runs, in which our own code summed the weak-field limit of Chambers's formula over the sheets' triangles, with no orbits. Those sheets were cut at the usual accuracy.", "definitions": "The Hall tensor R is that of E = (R B) × J, and is negative for electrons. Its mean is a third of its trace. The Hall density is 1/|eR|, from that mean, and counts the carriers only for a single round pocket. ρλ is the resistivity times an equal path, and its mean is that of the mean conductivity. The Hall mobility is the size of the mean R over the mean resistivity, so in an anisotropic metal it mixes directions. It's left out where the anisotropy is extreme, or puts it above the mobility for every choice of axes. The ballistic conductance is per area of the named plane. x lies along a, y in the plane of a and b, and z at right angles to both.", "tests": "Our tests, as shares of a Hall tensor's largest component (or of 0.5e-10 m³/C, if that is more), for assumed scattering: in the main method, finer meshes and sheets moved about 4,000 metals' tensors at 0 K by a median 0.3%, about one in 100 by over 10%, and the worst by 56%. Our own sum over the triangles stands in for the orbits where the usual sheets failed, where ρλ differs over tenfold between directions, or where the tensors at 0 and 295 K lie very far apart. In PBEsol, VASP with BoltzTraP2 repeated 131 cells of up to 8 atoms within a median 2.5% for equal paths and 5% for equal times, though a tenth were over about 20% off, and the worst 73%. The finer settings moved the mean transverse magnetoresistance at 100 T nm by a median 0.3% of itself and up to 20%, where it's over 0.001%. HSE06's k-mesh is twice as coarse as the others', and neither it nor the phonons' meshes were tested.", "lab_check": "Our Hall coefficients missed their lab check, which was fixed beforehand for equal paths. In 15 nonmagnetic compounds at room temperature, two of them silicides and none an aluminide, the main method's differed from the measured ones by a median 59%, with one sign wrong, and 5 of 14 elements' signs were wrong too. For equal times the compounds' differed by 57%, with no sign wrong. With the phonons' own scattering they differed by 39%, with no sign wrong, in the 14 that gave a value. Most of the measurements are of films or were read off figures, and three doubtful ones were left out. Other studies of three of our worst misses, which we looked for only afterwards, differ from those used by up to tenfold and lie nearer to ours, so these figures may overstate our errors up to twofold.", "doubts": ["Some of these results are doubtful; see the notes after them."], "with_the_phonons'_scattering": "Its phonons weren't calculated, so its stability is unchecked too.", "Hall_coefficient_at_295_K_for_assumed_scattering_1e-10_m3_C": {"r²SCAN": {"equal_mean_free_paths": {"field along a": -0.771, "field along c": 2.24, "mean": 0.233}, "equal_relaxation_times": {"field along a": -11.4, "field along c": 0.308, "mean": -7.51}}, "PBEsol": {"equal_mean_free_paths": {"field along a": 1.62, "field along c": 2.23, "mean": 1.82}, "equal_relaxation_times": {"field along a": -11.4, "field along c": 0.054, "mean": -7.56}}, "LAK": {"equal_mean_free_paths": {"field along a": -1.04, "field along c": 2.27, "mean": 0.061}, "equal_relaxation_times": {"field along a": -10.5, "field along c": 0.404, "mean": -6.89}}, "HSE06": {"equal_mean_free_paths": {"field along a": -1.91, "field along c": 2.29, "mean": -0.508}, "equal_relaxation_times": {"field along a": -11.6, "field along c": 0.409, "mean": -7.59}}, "r²SCAN with spin–orbit coupling": {"equal_mean_free_paths": {"field along a": -1.33, "field along c": 2.24, "mean": -0.139}, "equal_relaxation_times": {"field along a": -12.4, "field along c": 0.296, "mean": -8.15}}}, "its_mean_for_equal_paths": {"sign": "The methods disagree on its sign.", "range_across_methods_1e-10_m3_C": 2.33, "as_percent_of_their_mean_size": 420.0, "equal_times_give_the_opposite_sign_in": ["r²SCAN", "PBEsol", "LAK"]}, "from_that_mean": {"HSE06": {"sign": "as of electrons", "Hall_density_1e22_per_cm3": 12.3, "Hall_density_per_atom": 2.2}}, "by_band_in_r²SCAN_for_equal_paths": {"about": "The bands near the Fermi level, upwards in energy, but for those with next to no part. Two that a screw axis sticks together on a face of the zone count as one.", "bands": [{"percent_of_the_conductivity": 26.5, "part_of_the_mean_Hall_coefficient_1e-10_m3_C": 2.68}, {"percent_of_the_conductivity": 73.5, "part_of_the_mean_Hall_coefficient_1e-10_m3_C": -2.45}]}, "magnetoresistance": {"about": "The rise of the resistivity in a field, in % and to no finer than 0.001, for equal paths. It depends only on the field times the path. A mean is over fields and currents along x, y and z. These values have no lab check.", "transverse_mean": {"r²SCAN": {"100 T nm": 1.6, "1000 T nm": 60.0}, "PBEsol": {"100 T nm": 2.5, "1000 T nm": 77.0}, "LAK": {"100 T nm": 1.4, "1000 T nm": 55.0}, "HSE06": {"100 T nm": 1.4, "1000 T nm": 58.0}, "r²SCAN with spin–orbit coupling": {"100 T nm": 1.7, "1000 T nm": 57.0}}, "longitudinal_mean": {"r²SCAN": {"100 T nm": 0.71, "1000 T nm": 11.0}, "PBEsol": {"100 T nm": 1.5, "1000 T nm": 19.0}, "LAK": {"100 T nm": 0.57, "1000 T nm": 8.9}, "HSE06": {"100 T nm": 0.64, "1000 T nm": 10.0}, "r²SCAN with spin–orbit coupling": {"100 T nm": 0.65, "1000 T nm": 10.0}}, "in_r²SCAN_at_100_T_nm": {"field along x": {"current along x": 0.078, "current along y": 0.12, "current along z": 3.9}, "field along y": {"current along x": 0.12, "current along y": 0.078, "current along z": 3.9}, "field along z": {"current along x": 0.81, "current along y": 0.81, "current along z": 2.0}}}, "Fermi_surface": {"r²SCAN": {"rho_lambda_1e-16_ohm_m2": {"along a": 13.6, "along c": 232.0, "mean": 19.8}, "mean_speed_1e5_m_s": 11.9, "ballistic_conductance_1e15_S_m2": {"(001)": 0.0849, "(100)": 0.51, "(110)": 0.438, "(101)": 0.476, "(111)": 0.423}}, "PBEsol": {"rho_lambda_1e-16_ohm_m2": {"along a": 13.2, "along c": 129.0, "mean": 18.9}, "mean_speed_1e5_m_s": 10.9, "ballistic_conductance_1e15_S_m2": {"(001)": 0.112, "(100)": 0.526, "(110)": 0.456, "(101)": 0.492, "(111)": 0.441}}, "LAK": {"rho_lambda_1e-16_ohm_m2": {"along a": 13.7, "along c": 261.0, "mean": 20.0}, "mean_speed_1e5_m_s": 12.1, "ballistic_conductance_1e15_S_m2": {"(001)": 0.0812, "(100)": 0.506, "(110)": 0.434, "(101)": 0.472, "(111)": 0.419}}, "HSE06": {"rho_lambda_1e-16_ohm_m2": {"along a": 13.7, "along c": 314.0, "mean": 20.1}, "mean_speed_1e5_m_s": 13.6, "ballistic_conductance_1e15_S_m2": {"(001)": 0.0735, "(100)": 0.505, "(110)": 0.434, "(101)": 0.47, "(111)": 0.419}}, "r²SCAN with spin–orbit coupling": {"rho_lambda_1e-16_ohm_m2": {"along a": 13.6, "along c": 240.0, "mean": 19.9}, "mean_speed_1e5_m_s": 11.7, "ballistic_conductance_1e15_S_m2": {"(001)": 0.0835, "(100)": 0.508, "(110)": 0.435, "(101)": 0.473, "(111)": 0.42}}}, "at_0_K": {"Hall_coefficient_1e-10_m3_C": {"r²SCAN": {"equal_mean_free_paths": {"field along a": -0.803, "field along c": 2.27, "mean": 0.221}, "equal_relaxation_times": {"field along a": -10.9, "field along c": 0.33, "mean": -7.16}}}, "largest_change_of_a_component_with_finer_meshes_and_sheets_in_r²SCAN": {"equal_mean_free_paths": {"1e-10_m3_C": 0.003, "percent_of_the_largest_component": 0.2}, "equal_relaxation_times": {"1e-10_m3_C": 0.003, "percent_of_the_largest_component": 0.0}}}, "copper_calculated_likewise": {"Hall_coefficient_at_295_K_1e-10_m3_C": {"with_the_phonons'_scattering": {"r²SCAN": -0.399, "PBEsol": -0.389, "RPBE": -0.477}, "equal_mean_free_paths": {"r²SCAN": -0.357, "PBEsol": -0.358, "LAK": -0.35, "HSE06": -0.375}, "equal_relaxation_times": {"r²SCAN": -0.452, "PBEsol": -0.453, "LAK": -0.444, "HSE06": -0.472}}, "transverse_magnetoresistance_at_100_T_nm_percent": {"r²SCAN": 0.027, "PBEsol": 0.027, "LAK": 0.027, "HSE06": 0.028}}, "structure_in_r²SCAN": {"conventional_cell": {"lengths_A": [3.8321, 3.8321, 9.7374], "angles_deg": [90.0, 90.0, 90.0]}, "primitive_vectors_A": [[3.8321, 0.0, 0.0], [0.0, 3.8321, 0.0], [0.0, 0.0, 9.7374]], "fractional_sites": [["Lu", 0.5, 0.0, 0.2661], ["Lu", 0.0, 0.5, 0.7339], ["Cu", 0.0, 0.0, 0.0], ["Cu", 0.5, 0.5, 0.0], ["As", 0.0, 0.0, 0.5], ["As", 0.5, 0.5, 0.5], ["As", 0.5, 0.0, 0.8366], ["As", 0.0, 0.5, 0.1634]]}, "notes_on_the_results": {"doubts": ["The mean Hall coefficient's sign depends on the scattering: r²SCAN's for equal paths is the opposite of that for equal times, and so may be wrong.", "In r²SCAN its bands' parts of the mean Hall coefficient for equal paths nearly cancel, so unequal scattering could change even its sign.", "In r²SCAN its ρλ differs 17-fold between directions, so a polycrystal's Hall coefficient can lie far from this mean.", "In HSE06 it conducts so poorly in some direction that the Hall components with the current or the Hall voltage along it, and so their mean, may be numerically unsure.", "In PBEsol the Hall tensor's terms change sharply with energy, which our row of energies may not resolve, so at 295 K it may be 10% off or more."]}, "run_times": ["r²SCAN relaxation of the crystal, with a search for lower electronic states, in our DFT code (8 atoms): 57 s on 32 vCPUs (AMD EPYC).", "r²SCAN Fermi sheets at 295 K, with their orbits in a magnetic field, in our DFT code (8 atoms): 157 s on 16 vCPUs (AMD EPYC).", "r²SCAN Fermi sheets at 0 K, with their orbits in a magnetic field, in our DFT code, 2 runs (8 atoms): 41 to 58 s each on 16 vCPUs (Intel Xeon).", "PBEsol Fermi sheets at 295 K, with their orbits in a magnetic field, in our DFT code (8 atoms): 91 s on 16 vCPUs (Intel Xeon).", "LAK Fermi sheets at 295 K, with their orbits in a magnetic field, in our DFT code (8 atoms): 83 s on 16 vCPUs (Intel Xeon).", "HSE06 Fermi sheets at 295 K, with their orbits in a magnetic field, in our DFT code (8 atoms): 280 s on 16 vCPUs (AMD EPYC 9755).", "r²SCAN with spin–orbit coupling Fermi sheets at 295 K, with their orbits in a magnetic field, in our DFT code, in which at least one calculation stopped for want of memory: 204 s on 16 vCPUs (AMD EPYC 9755).", "r²SCAN with spin–orbit coupling Fermi sheets at 295 K, with their orbits in a magnetic field, in our DFT code (8 atoms): 94 s on 16 vCPUs (Intel Xeon).", "r²SCAN Fermi sheets at 295 K, for the sum over their triangles, in our DFT code (8 atoms): 53 s on 16 vCPUs (AMD EPYC).", "PBEsol Fermi sheets at 295 K, for the sum over their triangles, in our DFT code (8 atoms): 92 s on 16 vCPUs (AMD EPYC).", "LAK Fermi sheets at 295 K, for the sum over their triangles, in our DFT code (8 atoms): 65 s on 16 vCPUs (AMD EPYC).", "HSE06 Fermi sheets at 295 K, for the sum over their triangles, in our DFT code (8 atoms): 296 s on 16 vCPUs (AMD EPYC).", "r²SCAN with spin–orbit coupling Fermi sheets at 295 K, for the sum over their triangles, in our DFT code (8 atoms): 752 s on 16 vCPUs (Intel Xeon).", "r²SCAN Fermi sheets at 0 K, for the sum over their triangles, in our DFT code (8 atoms): 25 s on 16 vCPUs (AMD EPYC)."]}